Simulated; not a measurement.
{"formula": "Na2NiCl5", "space_group": "P2_1/m", "property": "relaxed structure and formation energy", "method": {"name": "r²SCAN+U+rVV10 (U = 2.4 eV on Ni)", "program": "dft", "known_error": "On oxides and halides with a U in our tests, it missed measured formation enthalpies by 0.03 eV per atom and volumes by 2% on average. Its competing phases and elements may have used any of our builds. Put on one zero, their energies agreed within 0.13 meV per atom in nine of ten, but about one magnetic run in fifty ended in another state."}, "notes": ["A learned potential took the relaxation's first steps, and DFT finished it. No distortion of lower symmetry was looked for, except any that an order of spins or orbitals brings, so the crystal may be unstable against one.", "The hull is built from a list of measured and predicted phases of these elements, in the same method. Most of those were relaxed by a learned potential and then loosely by DFT, which in a few left the potential's cell as it was.", "The energies of the metals with a U, and of O₂, F₂ and Cl₂, each have a shift that is fitted to measured formation enthalpies.", "A label such as Cl1 counts that element's sites, in the structure's order.", "The formation energy is relative to bcc Na, Ni's fitted energy and Cl₂'s fitted energy.", "Our list of phases has no other structure of this formula, so none was compared.", "Its gap is called direct or indirect in the zone of the magnetic cell, which is twice as large as the crystal's primitive cell and folds its bands.", "In our tests on five chlorides and bromides, the gap in r²SCAN with a U was up to 1.5 eV too narrow.", "r²SCAN+U+rVV10 can choose the wrong magnetic order, or give one to a crystal that really has none."], "caution": "Some of these results are doubtful; see the notes after them.", "structure": {"cell": {"a": 5.357, "b": 11.757, "c": 6.601, "beta": 110.31}, "sites": [["Na", "4f", 0.1763, 0.0803, 0.3325], ["Ni", "2e", 0.8294, 0.25, 0.6374], ["Cl", "2e", 0.2776, 0.25, 0.6245], ["Cl", "4f", 0.0901, 0.6188, 0.1082], ["Cl", "4f", 0.3044, 0.6131, 0.6178]], "relaxed_in": "r²SCAN+U+rVV10 (U = 2.4 eV on Ni)", "before_relaxation": {"source": "a calculated one from the Alexandria database", "space_group": "Cmcm", "cell": {"a": 5.235, "b": 12.947, "c": 12.033}, "sites": [["Na", "8f", 0, 0.1605, 0.08], ["Ni", "4c", 0, 0.8224, 0.25], ["Cl", "4c", 0, 0.3131, 0.25], ["Cl", "8f", 0, 0.0567, 0.6212], ["Cl", "8f", 0, 0.2991, 0.6175]]}}, "values": {"formation_energy_eV_per_atom": -1.298, "energy_above_hull_meV_per_atom": 137, "band_gap_eV": 0.59, "gap_is_direct": true, "least_direct_gap_eV": 0.59, "density_g_per_cm3": 2.4, "volume_Å3_per_atom": 24.37, "magnetic_order": "antiferromagnetic", "kind_of_order_is_decided_in_this_method": true, "net_moment_μB_per_formula_unit": 0.0, "dimensions_of_bonding": 3, "is_polar": false, "nearest_neighbours_Å": {"Ni–Cl": 2.21, "Na–Cl": 2.69}, "neighbours": {"Na": "6 Cl at 2.69 to 2.88 Å", "Ni": "6 Cl (5 at 2.21 to 2.43 and 1 at 2.93 Å) [NiCl₆ octahedron, uneven bonds, angles 86 to 95°]", "Cl1": "2 Ni at 2.43 and 2.93 Å and 2 Na at 2.69 Å", "Cl2": "1 Ni at 2.21 Å and 2 Na at 2.72 and 2.80 Å", "Cl3": "1 Ni at 2.26 Å and 3 Na (1 at 2.71, 1 at 2.73 and 1 at 2.88 Å)"}, "shortest_distances_of_other_pairs_Å": {"Na–Ni": 3.75, "Na–Na": 3.86}, "lowest_mixture_of_other_formulas": [{"formula": "NaCl", "space_group": "Fm-3m", "share_of_atoms": 0.5, "formation_energy_eV_per_atom": -2.091, "structure_is_from": "the Materials Project"}, {"formula": "NiCl2", "space_group": "R-3m", "share_of_atoms": 0.375, "formation_energy_eV_per_atom": -1.039, "structure_is_from": "the Materials Project"}, {"formula": "Cl2", "share_of_atoms": 0.125}], "energy_above_that_mixture_meV_per_atom": 137}, "notes_on_the_results": {"notes": ["The crystal's relaxation began in space group Cmcm with 16 atoms in the primitive cell, and didn't keep that symmetry.", "Through its 6 Cl, Na shares edges with 3 Na and 3 Ni, and corners with 3 Na (Na–Cl–Na 95 to 159°) and 1 Ni. Through its 6 Cl, Ni shares edges with 6 Na, and corners with 2 Na and 2 Ni (Ni–Cl–Ni 177°).", "In rougher runs, whose k-points may differ, another magnetic order lies only 1.0 meV per Ni above the one that is given, and has a gap in r²SCAN+U+rVV10 that is about 0.3 eV wider.", "Occupations of the d shells' natural orbitals, out of 1 for each spin, with U = 2.4 eV on Ni: Ni, majority 1.00 × 3, 0.99, 0.75 and minority 1.00 × 3, 0.38, 0.22.", "The electrons with a U may settle in several states, and this is the lowest that a search found in this cell."]}, "run_times": {"relaxation_and_ground_state": ["The learned potential PET-OMat, first guess at the structure, which DFT may not use (16 atoms): 9 s on 4 vCPUs (Intel Xeon).", "r²SCAN+U+rVV10 single point, 6 runs (16 atoms): from 15 s (48 k-points, light settings) to 45 s (24 k-points, spin-polarised) on 4 vCPUs (Intel Xeon), summing to 3.2 min.", "r²SCAN+U+rVV10 single point, 46 runs (spin-polarised): from 7 s (16 atoms, 48 k-points, light settings) to 74 s (32 atoms, 48 k-points) on 16 vCPUs (Intel Xeon), summing to 19 min.", "r²SCAN+U+rVV10 search for the lowest filling of the orbitals, 3 runs (spin-polarised, light settings): from 77 s (16 atoms, 10 k-points) to 2.7 min (16 atoms, 12 k-points) on 4 vCPUs (Intel Xeon), summing to 5.7 min.", "r²SCAN+U+rVV10 relaxation, 5 runs (spin-polarised): from 24 s (16 atoms, 48 k-points, 6 steps) to 1.8 min (32 atoms, 36 k-points, 8 steps) on 16 vCPUs (Intel Xeon), summing to 5.6 min.", "r²SCAN+U+rVV10 single point with band energies, 2 runs (32 atoms, 48 k-points, spin-polarised): 1.7 min (bands at 77 k-points) and 1.8 min (bands at 55 k-points) on 16 vCPUs (Intel Xeon).", "Together these used 8.2 vCPU-hours."]}}